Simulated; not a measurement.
{"formula": "HgIn2Bi", "space_group": "Fm-3m", "property": "optical response and colour of a metal", "method": {"name": "r²SCAN+rVV10", "program": "dft", "known_error": "In our tests on 21 metals, its reflectance near 633 nm missed the measured one by 4 percentage points in the median, but by 19 to 28 in copper, TiN and AuAl₂, and in an earlier test by 38 in VN."}, "notes": ["The spectrum is that of independent particles, without local fields or spin–orbit coupling. The free electrons' damping isn't calculated, but taken as 0.1 eV. The transitions between bands are smeared by 0.1 eV, and their lifetimes, which would smooth peaks and dips, are left out.", "A reflectance is a flat surface's at normal incidence, and the colour is that of its mirror reflection in daylight. They and ε are means over polarisations. The film is free-standing and has that mean ε, and the sunlight is AM1.5G. The sphere is far smaller than the wavelength, and a value for a range is a mean over photon energy. The dip is the lowest clear local minimum from 390 to 750 nm, and its place is only rough.", "The lowest plasmon is taken as the first energy at which ε₁ rises through zero with an ε₂ under 2, or under 5 if that zero is sharp. The strongest peak of energy loss can lie far higher. Over 8 eV ε₁ often grazes zero, so the plasmon can be many eV wide, and another zero could have counted. Its energy hasn't been tested against measurement."], "structure": {"cell": {"a": 7.62}, "sites": [["Hg", "4a", 0, 0, 0], ["In", "8c", 0.25, 0.25, 0.25], ["Bi", "4b", 0.5, 0.5, 0.5]], "relaxed_in": "r²SCAN+rVV10", "starting_structure": "a calculated one from the Alexandria database"}, "values": {"unscreened_plasma_energy_of_free_electrons_eV": 6.92, "lowest_plasmon_eV": 10.96, "interband_onset_eV": null, "reflectance_percent": {"450 nm": 76, "550 nm": 72, "633 nm": 65, "650 nm": 63}, "permittivity_at_633_nm": {"ε1": 7.3, "ε2": 49}, "dip_in_reflectance": {"wavelength_nm": 720, "reflectance_percent": 53}, "interband_ε2": {"0.5 eV": 101, "0.75 eV": 41, "1 eV": 17, "1.25 eV": 15, "1.5 eV": 20, "2 eV": 49, "3 eV": 16, "5 eV": 2.0}, "colour_CIELAB": {"L*": 88, "a*": -2, "b*": -4, "C*": 5}, "sunlight_absorbed_by_an_opaque_piece_percent": 29, "daylight_through_a_10_nm_film_percent": 7, "absorption_of_a_small_sphere_in_water_um2_per_um3": {"400 to 700 nm": 6.2, "700 to 1350 nm": 5.1}, "mean_interband_ε2_from_800_to_2500_nm": 34}, "ground_state": {"method": "r²SCAN+rVV10", "program": "dft", "energy_above_hull_meV_per_atom": 33, "magnetic_order": "none"}, "notes_on_the_results": {"notes": ["The mean ε₁ first rises through zero at 1.47 eV, but with an ε₂ of 20 that is too damped to count as a plasmon. The lowest zero that is sharp, or has little loss, is the plasmon at 10.96 eV.", "Up to 8 eV, the mean ε₂ of the transitions between bands has local peaks of 108 at 0.6 eV and 50 at 2.1 eV. It is already over 1 at 0.3 eV, the lowest energy that is looked at, so no onset is given. A clear window, in which it stays under 1 just above the plasmon, is looked for only where the plasmon lies under 5 eV.", "Between 0.5 and 5 eV, a small sphere of it in water absorbs with its most prominent peak at 1.42 eV, where its cross-section for each volume is 7.8 μm² per μm³ and ε is −3.1 + 19i. By 5 eV that cross-section has risen further, to 99. The sphere's plasmon needs ε₁ near −3.5 and a small ε₂."]}, "run_times": {"this_property": ["r²SCAN+rVV10 single point with independent-particle optics (4 atoms, 8×8×8 k-mesh, 63 bands, k·p interpolation between the k-points): 15 s on 4 vCPUs (AMD EPYC)."]}}